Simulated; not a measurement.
{"formula": "Sr4Ir2Ga3", "space_group": "C2/m", "property": "Bader charges", "method": {"name": "r²SCAN, with Bader's analysis of the density", "program": "our DFT code", "known_error": "In our tests on over 100 crystals, our DFT code's and VASP's mean charges of an element differed by 0.01 e in the median, and by about 0.3 e at most, in perchlorates, where our DFT code's match a calculation with all the electrons."}, "notes": ["Sites are numbered by element in the order of the structure's list, and are given only where an element's atoms differ by 0.05 e or more.", "A Bader charge is not an oxidation state: in a salt it's usually smaller, and in an alloy it also counts how the atoms share the space.", "Our own script averages the atoms' charges, and gives any maximum of the density on a bond between two like atoms of a non-metal or metalloid to those atoms.", "Electrons between the atoms, as in an electride, count as an atom's unless the density has a maximum there.", "The values leave out spin–orbit coupling."], "structure": {"cell": {"a": 16.695, "b": 4.043, "c": 7.517, "beta": 108.89}, "sites": [["Sr", "4i", 0.2286, 0, 0.1878], ["Sr", "4i", 0.4231, 0, 0.6134], ["Ir", "4i", 0.4158, 0, 0.0541], ["Ga", "2a", 0, 0, 0], ["Ga", "4i", 0.0998, 0, 0.7583]], "relaxed_in": "r²SCAN", "starting_structure": "a calculated one from the Alexandria database"}, "values": {"mean_charges_e": {"Sr": 1.2, "Ir": -1.66, "Ga": -0.49}, "charges_of_unlike_sites_e": {"Ga1": 0.14, "Ga2": -0.81}, "mean_basin_volumes_Å3": {"Sr": 23.4, "Ir": 30.4, "Ga": 28.6}}, "ground_state": {"method": "r²SCAN", "program": "our DFT code", "energy_above_hull_meV_per_atom": 58, "magnetic_order": "none"}, "run_times": {"this_property": ["Our DFT code, r²SCAN single point with Bader charges (9 atoms, 432 k-points): 15 s on 16 vCPUs (AMD EPYC)."]}}